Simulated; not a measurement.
{"formula": "SrHfO3", "space_group": "Pnma", "property": "relaxed structure and ground state", "method": {"name": "MS2", "program": "VASP 6.6.1", "in_general": "The crystal is relaxed with density functional theory in VASP, a plane-wave PAW code, using MS2, a meta-GGA functional, with spin. DFT starts from a learned potential's guess (PET-MAD or PET-OMat) where that lies near the starting structure, and from the starting structure too where the guess goes far. A few collinear magnetic orders are tried wherever a moment survives, and the relaxation keeps the starting symmetry unless such an order lowers it. All this is at 0 K, for perfectly ordered crystals, without zero-point energy, spin–orbit coupling, a Hubbard U or long-range dispersion forces. VASP gives the energies, forces and stresses, and our own optimiser moves the atoms and the cell, with the stress corrected for the finite cutoff. In our tests, runs on one structure settled in states up to 0.17 eV per atom apart, and volumes were up to 8% too small."}, "structure": {"cell": {"a": 5.787, "b": 8.149, "c": 5.757}, "sites": [["Sr", "4c", 0.0273, 0.25, 0.4942], ["Hf", "4a", 0, 0, 0], ["O", "4c", 0.485, 0.25, 0.5682], ["O", "8d", 0.2177, 0.5359, 0.7176]], "relaxed_in": "MS2", "starting_structure": "a calculated one from the Materials Project", "before_relaxation": {"space_group": "Pnma", "cell": {"a": 5.777, "b": 8.141, "c": 5.761}, "sites": [["Sr", "4c", 0.0244, 0.25, 0.4948], ["Hf", "4a", 0, 0, 0], ["O", "4c", 0.4866, 0.25, 0.5663], ["O", "8d", 0.2193, 0.5348, 0.7193]]}}, "values": {"volume_Å3_per_atom": 13.57, "density_g_per_cm3": 7.68, "formation_energy_eV_per_atom": -3.424, "band_gap_eV": 4.48, "least_direct_gap_eV": 4.51, "magnetic_order": "none"}, "notes_on_the_results": {"notes": ["Relaxed SrHfO₃: space group Pnma, 20 atoms in the primitive cell, 13.57 Å³ per atom, 7.68 g/cm³", "Neighbours: Sr has 10 O at 2.53 to 3.25 Å [2 more O at 3.38 Å]. Hf has 6 O at 2.08 Å [HfO₆ octahedron]. O1 has 2 Hf at 2.08 Å (158° apart) and 4 Sr (2 at 2.53 to 2.68 and 2 at 3.17 to 3.25 Å). O2 has 2 Hf at 2.08 Å (158° apart) and 3 Sr (1 at 2.56, 1 at 2.79 and 1 at 2.88 Å). The shortest Sr–Hf distance is 3.41 Å.", "Formation energy: −3.424 eV per atom, from fcc Sr (space group Fm-3m), hcp Hf (space group P6_3/mmc) and O₂ molecules.", "Magnetism: no moments survive from a start with parallel spins.", "Band gap (MS2): 4.48 eV, indirect, from a point near k = (0.43, 0.09, 0.5) to Γ. The least direct gap is 4.51 eV, at Γ. Here k is in the reciprocal axes of the conventional cell."]}, "run_times": {"this_calculation": ["VASP, MS2 single point, 2 runs (20 atoms): 5.7 min (24 k-points, spin-polarised, light settings) and 6.5 min (72 k-points) on 4 vCPUs (AMD EPYC).", "The learned potential PET-OMat, finite-difference Hessian to precondition DFT's relaxation (20 atoms): 8 s on 4 vCPUs (Intel Xeon).", "VASP, MS2 relaxation (20 atoms, 24 k-points, 3 steps): 2.9 min on 16 vCPUs (AMD EPYC).", "VASP, MS2 single point with band energies (20 atoms, 36 k-points, bands at 119 k-points): 12 min on 16 vCPUs (AMD EPYC).", "Together these used 4.9 vCPU-hours."]}}